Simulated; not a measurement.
{"material": "amorphous Sb₂₈Se₇₂", "family": "infrared chalcogenide glasses", "design": {"base": "Se", "second": "Sb", "second_percent": 28, "third": null, "third_percent": 0, "fourth": null, "fourth_percent": 0}, "nominal_atomic_percent": {"Sb": 28.0, "Se": 72.0}, "method": "One cell of this glass. A learned potential (a NEP) made a melt of about 100 atoms at 1400 K. The DFT code then cooled it on r²SCAN+rVV10's own forces, from 1200 to 300 K at 14 K/ps under 0.3 GPa, at Γ, with large-core PAW datasets, a cutoff of 300 eV, a smearing of 0.15 eV, steps of 10 fs and a loose convergence of the electrons. It then relaxed the atoms and the volume at 0 K, with its usual datasets. One cell's values scatter about the glass's. The load was chosen to bring six trial glasses near their measured densities when a learned potential cooled them. So fast a quench leaves more disorder than a real glass has, and the composition may really crystallise or unmix. The DFT code calculated the cells in r²SCAN+rVV10 at Γ, without spin. A cell counts as relaxed if no force is over 0.15 eV/Å. A learned potential proposes how the ions follow a strain or a field, and directions in which it slides are pinned. That can leave one cell's modulus a fifth too high. The moduli are Voigt's averages, an upper bound. Neighbours are counted within 0.4 Å of the sum of their covalent radii but not across four-membered rings, and their means are over the atoms. The mean bond length averages each kind of bond's median. The formation energy is from the elements' crystals, in the same build and at the same cutoff but on their own k-meshes, with no correction. The electrons' responses are plain r²SCAN's. ε∞ and the Born charges are by perturbation theory, on a shifted 2×2×2 mesh. The spectrum is the DFT code's, of independent electrons on a 2×2×2 mesh, with the empty bands raised by HSE06's shift. Tauc's line is fitted where α is 100,000 to 400,000 per cm. The index is at 1550 nm, from that spectrum alone. The index leaves out the defects' absorption, below the Tauc gap or under 0.25 eV in r²SCAN. From that cut up to the foot of the range of Tauc's fit, or to 0.2 eV above the cut if that is higher, ε₂ is capped by a curve of Tauc's form, (1 − cut/E)², which is scaled to meet the spectrum there, so that ε₂ falls to zero with no step. That shape is a choice. The cut, and the share of ε₂ that the cap keeps, are the whole glass's. A nearly gapless cell's index can be a fifth from the others'. In plain r²SCAN this cell's gap is 1.26 eV at Γ, but 1.15 eV on the spectrum's mesh, so a gap at Γ overstates its band gap.", "check_against_measurements": "None of these values has been checked against measurements.", "atoms_in_the_cell": {"Sb": 28, "Se": 72}, "density_g_per_cm3": 4.957, "youngs_modulus_gpa": null, "mean_coordination": 2.38, "mean_bond_length_angstrom": 2.57, "formation_energy_ev_per_atom": -0.104, "static_dielectric_constant": 20.204, "refractive_index": 3.069, "tauc_gap_ev": 1.468, "bulk_modulus_gpa": null, "shear_modulus_gpa": null, "electronic_dielectric_constant": 9.532, "hse06_gap_between_levels_at_gamma_ev": 1.687, "failures": [], "structure_relaxed_by_dft": {"cubic_cell_side_angstrom": 14.498, "positions_angstrom": {"Sb": [[13.851, 9.022, 9.123], [13.626, 1.786, 13.114], [13.969, 14.362, 3.682], [11.485, 12.665, 13.692], [10.476, 2.492, 6.45], [4.613, 10.21, 5.627], [0.303, 9.235, 12.587], [9.941, 14.2, 2.736], [6.841, 7.695, 11.416], [4.49, 1.445, 1.384], [2.686, 10.41, 1.441], [10.047, 6.867, 6.317], [1.62, 4.112, 1.941], [4.093, 10.896, 9.47], [1.818, 13.555, 6.36], [4.21, 7.208, 2.754], [2.491, 6.012, 10.217], [7.468, 13.401, 14.068], [7.5, 4.587, 9.292], [13.041, 5.789, 1.377], [8.5, 5.716, 1.912], [12.301, 10.061, 4.61], [9.832, 2.544, 0.074], [2.337, 13.504, 13.507], [6.926, 0.805, 10.064], [7.79, 11.095, 8.634], [1.291, 1.722, 9.451], [11.0, 1.716, 10.151]], "Se": [[2.211, 8.569, 10.568], [12.77, 10.105, 14.438], [11.727, 3.531, 12.863], [10.161, 4.154, 8.418], [11.658, 13.841, 4.746], [10.038, 11.976, 1.339], [8.265, 0.965, 6.714], [6.498, 7.983, 3.835], [8.136, 9.962, 6.287], [9.548, 14.405, 12.835], [8.562, 10.38, 12.398], [5.456, 5.623, 10.998], [5.358, 5.789, 0.358], [0.443, 5.024, 14.269], [1.11, 2.886, 11.742], [12.792, 7.692, 11.191], [0.651, 12.153, 4.518], [6.68, 11.738, 3.317], [2.356, 6.398, 6.446], [10.549, 8.207, 4.13], [1.975, 4.118, 5.879], [4.011, 6.279, 8.101], [13.917, 11.008, 10.919], [8.836, 6.668, 10.04], [0.302, 5.776, 8.726], [6.347, 4.258, 2.064], [8.669, 5.535, 13.695], [4.418, 1.409, 7.441], [5.733, 12.564, 8.195], [2.635, 10.969, 13.207], [14.099, 8.644, 5.848], [3.776, 3.632, 4.522], [2.656, 10.471, 7.342], [13.684, 5.485, 10.822], [10.219, 3.862, 2.35], [13.72, 6.493, 4.912], [8.896, 9.158, 14.42], [7.897, 2.893, 11.283], [14.276, 11.153, 1.425], [3.794, 2.523, 9.475], [4.397, 8.1, 13.456], [8.445, 11.816, 4.863], [7.429, 0.874, 1.19], [9.296, 13.555, 7.602], [0.094, 7.73, 2.418], [4.749, 2.373, 13.426], [12.241, 5.47, 6.478], [12.896, 0.147, 11.219], [4.756, 12.555, 4.421], [8.432, 5.12, 5.001], [0.245, 12.98, 8.362], [5.478, 2.963, 6.11], [6.57, 6.456, 5.618], [11.311, 9.306, 8.332], [4.198, 13.402, 0.827], [6.002, 9.043, 9.112], [1.917, 13.687, 9.874], [10.787, 10.866, 11.816], [0.189, 13.324, 0.559], [5.824, 14.114, 12.064], [13.716, 3.926, 3.024], [1.867, 7.948, 0.788], [1.771, 1.615, 1.42], [3.658, 4.373, 13.95], [11.636, 0.95, 1.214], [12.123, 1.116, 7.894], [9.299, 13.934, 10.046], [10.208, 7.322, 13.854], [11.675, 11.154, 6.916], [0.547, 1.224, 5.609], [2.815, 9.121, 4.073], [5.121, 9.152, 0.938]]}}, "notes_on_the_results": {"why_null": "Values of youngs_modulus_gpa, bulk_modulus_gpa and shear_modulus_gpa that aren't known to be sound are left out."}, "run_times": ["melt and quench on a learned NEP in LAMMPS, and an anneal on PET-MAD-S 1.6, of which only 4 hot melts are used here, 6 runs (100 atoms): 668 to 1,206 s each on 4 vCPUs (AMD EPYC, Intel Xeon).", "r²SCAN+rVV10 dynamics in the DFT code, for one of a quench's four stages, 16 runs (100 atoms): 181 to 287 s each on one H100.", "r²SCAN+rVV10 relaxation, 4 runs (100 atoms): 146 to 350 s each on 8 vCPUs (AMD EPYC).", "r²SCAN optical spectrum and HSE06 levels in the DFT code, 4 runs (100 atoms): 142 to 387 s each on 16 vCPUs (AMD EPYC, Intel Xeon).", "r²SCAN+rVV10 elastic constants in the DFT code, with the ions' moves proposed by the learned potential PET-MAD-S 1.6, 4 runs (100 atoms): 186 to 434 s each on 16 vCPUs (AMD EPYC).", "r²SCAN response to a field in the DFT code, 4 runs (100 atoms): 22 to 25 s each on one H100.", "r²SCAN+rVV10 force constants in the DFT code, along moves proposed by the learned potential PET-MAD-S 1.6, 4 runs (100 atoms): 151 to 171 s each on 16 vCPUs (AMD EPYC)."]}